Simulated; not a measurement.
{"formula": "SrNiIn2", "space_group": "Cmcm", "property": "orbital make-up of the electronic states", "method": {"name": "r²SCAN, with Löwdin's projections of the states", "program": "our DFT code", "known_error": "In our tests on 61 crystals, our DFT code and VASP agreed within 0.05 eV on a centre and 1 point on a share nine times in ten, but another choice of orbitals often changes a share by 10 to 60% of itself, and typically moves a centre by 0.1 eV, or by 0.3 for an early metal's d and 0.7 for a metal's p."}, "notes": ["Our DFT code projects the states on free atoms' orbitals, made orthogonal by Löwdin's method, and our own script averages over energy, so counts and shares are approximate.", "A shell's centre is the mean energy of the middle 80% of its filled states, over all its element's atoms, and its marks are the means around their 10% and 90% points. Its count includes its share of the bonds, so a formally empty shell has one too.", "Energies are from the Fermi level, and states are counted down to −12 eV, or −17 for In 5s and In 5p. A shell may have gaps between its marks, so its centre is a mean and needn't be a level. Weight in a distant band can pull a mark far out, and the centre too.", "Densities of states are of both spins, and are converged to about 5%, except beside narrow peaks and in dips. Those at the Fermi level are averaged over about 0.1 eV, so beside a steep edge they take in its tail.", "The rest of the states lies in shells that aren't named, such as most elements' outer s, or in no orbital, as between the atoms. Most metals' empty p shells aren't projected on, so their neighbours' counts and shares take in part of that weight.", "The empty d shell of Sr is projected on for the shares, and not for the counts.", "The d shell of Sr is wide enough to take in part of the neighbours' states, so its weight at the Fermi level can be too high.", "These states are calculated without spin–orbit coupling, which would split In 5p."], "caution": "The crystal's structure or ground state is in some doubt; see the notes after the results.", "values": {"filled_shells": {"Ni 3d": {"electrons_per_atom": 9.0, "centre_eV": -1.48, "lower_mark_eV": -2.3, "upper_mark_eV": -0.8}, "In 5s": {"electrons_per_atom": 1.3, "centre_eV": -5.53, "lower_mark_eV": -7.6, "upper_mark_eV": -2.3}, "In 5p": {"electrons_per_atom": 2.5, "centre_eV": -2.18, "lower_mark_eV": -5.8, "upper_mark_eV": -0.4}}, "states_at_the_fermi_level_per_eV_per_atom": 0.56, "mean_states_per_eV_per_atom_in_ranges_from_the_fermi_level": {"−1.5 to 0 eV": 1.24, "−0.3 to 0 eV": 0.58, "0 to 0.3 eV": 0.56, "0 to 1.5 eV": 0.48}, "shares_at_the_fermi_level_percent": {"In 5p": 46, "Sr 4d": 23, "Ni 3d": 22, "In 5s": 4, "the rest": 6}, "states_at_the_fermi_level_per_eV_per_atom_of_its_element": {"Sr 4d": 0.51, "Ni 3d": 0.49, "In 5s": 0.043, "In 5p": 0.51}}, "structure": {"cell": {"a": 4.613, "b": 18.326, "c": 4.693}, "sites": [["Sr", "4c", 0, 0.109, 0.25], ["Ni", "4c", 0, 0.315, 0.25], ["In", "4c", 0, 0.4526, 0.25], ["In", "4c", 0, 0.7498, 0.25]], "relaxed_in": "r²SCAN", "starting_structure": "a calculated one from the Alexandria database"}, "ground_state": {"method": "r²SCAN", "program": "our DFT code", "energy_above_hull_meV_per_atom": 86, "magnetic_order": "none"}, "notes_on_the_results": {"notes": ["Within 1.5 eV of the Fermi level the density of states, per eV and atom and averaged over about 0.1 eV, is highest (3.42) at −1.35 eV. It stays above half of that from −1.88 to −1.18 eV, which reaches beyond those 1.5 eV. Within 1.5 eV of the Fermi level it is lowest (0.40) at +1.35 eV.", "The remaining notes are on the crystal's structure and ground state.", "Another structure of this formula, one built by analogy with a form of SrPdIn₂, in space group Cmcm too but with its atoms arranged differently, lies 33 meV per atom below the crystal."]}, "run_times": {"this_property": ["Our DFT code, r²SCAN single point with density of states, 2 runs (8 atoms, 8×8×8 k-mesh, 3,150-point k-mesh for the density of states): 31 to 73 s each on 16 vCPUs.", "Of these, the runs added for the analysis of the shells (methods run: r²SCAN) used 8.3 vCPU-minutes.", "Of these, the runs added for the analysis of the Fermi level (methods run: r²SCAN) used 19 vCPU-minutes.", "A calculation may also rest on runs that weren't added for it."]}}